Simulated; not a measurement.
{"material": "A free film of antipolar orthorhombic (Pbca) HfO2 with (211) faces, 5 layers of cations thick, at its crystal's own lattice, bare", "series": ["A free film of HfO2 with faces that come from the fluorite cube's {111}, 5 layers of cations thick, at its crystal's own lattice, bare. What changes is the phase and its face.", "A free film of HfO2, about 1.5 nm thick, at its crystal's own lattice, bare. What changes is the phase and its face.", "A free film of a compound in the phase antipolar orthorhombic (Pbca) with (211) faces, 5 layers of cations thick, at its crystal's own lattice, bare. What changes is the compound.", "A free film of antipolar orthorhombic (Pbca) HfO2 with (211) faces, at its crystal's own lattice, bare. What changes is the thickness.", "A free film of antipolar orthorhombic (Pbca) HfO2 with (211) faces, 5 layers of cations thick, bare. What changes is the strain.", "A free film of antipolar orthorhombic (Pbca) HfO2 with (211) faces, 5 layers of cations thick, at its crystal's own lattice, with both faces ended alike. What changes is the ending."], "method": "Plane-wave PAW DFT in VASP 6.6.1, with static nuclei and a 600 eV cutoff, on a neutral periodic film of Hf40O80 with 14 Å of vacuum and a dipole correction. It was cut from the crystal's r²SCAN+rVV10 structure (indexed on a cell of 9.976, 5.215 and 5.042 Å at 90.0°, 90.0° and 90.0°), with a face of 7.254 × 12.335 Å at 88.9°. Energies are on a 1×1 k-mesh that is shifted off Γ. Levels are on a 2×2 one with Γ, which can miss a band's edge, and so are HSE06's energies, as differences from r²SCAN+rVV10's. One-shot HSE06 is HSE06's energy and levels on r²SCAN+rVV10's orbitals, without self-consistency. There is no vibrational energy, substrate or electrode. The learned potential PET-MAD, with an electrostatic term of ours, relaxed 412 arrangements of a face on 1 cut between the layers of cations, with the inside held, and then 20 whole films. It also relaxed 9 starts made from the forms that like films take at another thickness or strain, in a smaller cell or in a like compound. With steps from PET-MAD, r²SCAN+rVV10 relaxed 2 structures, and this is the lowest that keeps the phase. The others ended +0.05 eV from it. No larger cell was searched, and no other phase unless this film or a like one fell into it. Every atom was free, with no symmetry. The other functionals' values are single points on that structure and on its crystal's. By our own marks, a film keeps its phase if at most a twentieth of its middle layers' bonds break, as few are new, and as vectors they lie within 0.35 Å of the crystal's on average. A bond that moves by over 1.2 Å counts as broken.", "known_errors": ["r²SCAN+rVV10's bare surface energies, as means over Wulff shapes, against 17 measured on oxides, nearly all by calorimetry on powders: 28% off on average (our mark is 25%), and 7 are too large in size; the changes between them are 79% off (mark 50%), and 37 of 49 go the right way. This missed our marks. The measurements disagree too: monoclinic ZrO2 has 3.45 J/m² by its heat of solution (Radha et al., 2009), and 1.93 by that of adsorbing water (Drazin and Castro, 2015).", "r²SCAN+rVV10's shifts of the outer atoms, against 18 from diffraction on TiO2, Al2O3, MgO and ZnO: 64% off on average (our mark is 40%), and 12 are too large in size; 16 of 18 have the right sign. This missed our marks.", "The crystals' ionisation energies in HSE06, one-shot or self-consistent, against 9 from photoemission on oxides and GaN: 7% off on average (our mark is 10%), and 3 are too large in size; the changes between them are 71% off (mark 50%), and 24 of 27 go the right way. This missed our marks.", "A search with twice the effort, from another seed, found a lower form, by over 0.02 J/m², in 0 of 40 bare films that keep their phase. The largest gain was 0.00 J/m², or 0% of their mean surface energy.", "The records give the forms so found, but a film with no such start may have missed as much.", "In PBEsol, Quantum ESPRESSO's energies for each area differ from VASP's by 1.1% on average, in 82 of our bare films.", "On average over the 348 of our bare HfO2 films that had both, one-shot HSE06 differs from self-consistent HSE06 by 0.3% in the energy for each area, +0.05 eV (+0.6%) in the ionisation energy and +0.13 eV (+2.5%) in the gap.", "Another code, our DFT code, with its own PAW files, puts the polar, antipolar and tetragonal crystals' r²SCAN+rVV10 energies over the monoclinic's within 2.1 meV per cation of VASP's, and within 3.5%."], "thickness_at_the_crystal's_density_nm": 1.47, "r²SCAN+rVV10_phase": "Of the 106 bonds that its middle has as cut, it has broken 0, and it has made 0 new. As vectors they lie 0.03 Å from the crystal's. The coordination there is 6.9. So it keeps its phase.", "energies": {"about": "The film's energy over that of its crystal, for the area of its two faces, so it's their mean.", "surface_energy_J_per_m2": {"r²SCAN+rVV10": 1.639, "r²SCAN": 1.377, "PBEsol": 1.298, "LDA": 1.548, "one-shot HSE06": 1.238, "spread_as_percent_of_the_main_value": 24}, "the_compound's_usual_phase": "monoclinic (P2₁/c)", "the_film's_energy_over_that_phase's_crystal_meV_per_cation": {"r²SCAN+rVV10": 481.6, "r²SCAN": 428.4, "PBEsol": 404.7, "LDA": 461.1, "one-shot HSE06": 402.7}, "its_own_crystal's_part_of_that_meV_per_cation": {"r²SCAN+rVV10": 24.0, "r²SCAN": 44.1, "PBEsol": 42.3, "LDA": 28.9, "one-shot HSE06": 56.9}}, "r²SCAN+rVV10_stress": {"about": "The film's stress beyond its crystal's, as the mean of its two faces. It's positive where a face would shrink, and x is along the cell's first axis.", "surface_stress_N_per_m": {"xx": 3.97, "yy": 4.03, "xy": 0.14}}, "levels_eV": {"the_top's_vacuum_over_the_bottom's": {"r²SCAN+rVV10": 0.0, "r²SCAN": 0.0, "PBEsol": 0.0, "LDA": 0.0}, "about_the_edges": "Against the vacuum beside each face. The film's own edges are its last filled and first empty levels, wherever in the film they lie. The crystal's edges are those of the bulk, placed by the mean potential at the middle layers' cations, so they leave out surface states and confinement.", "the_film's_own_edges": {"r²SCAN+rVV10": {"top": {"ionisation_energy": 7.06, "electron_affinity": 2.73}, "bottom": {"ionisation_energy": 7.06, "electron_affinity": 2.73}, "gap": 4.32}, "one-shot HSE06": {"top": {"ionisation_energy": 7.8, "electron_affinity": 2.25}, "bottom": {"ionisation_energy": 7.8, "electron_affinity": 2.25}, "gap": 5.55}}, "the_crystal's_edges": {"r²SCAN+rVV10": {"top": {"ionisation_energy": 7.6, "electron_affinity": 2.74}, "bottom": {"ionisation_energy": 7.6, "electron_affinity": 2.74}, "gap": 4.86}, "one-shot HSE06": {"top": {"ionisation_energy": 8.36, "electron_affinity": 2.25}, "bottom": {"ionisation_energy": 8.36, "electron_affinity": 2.25}, "gap": 6.1}}}, "r²SCAN+rVV10_structure": {"about": "Coordinations are Hoppe's effective ones, with their weighted bond lengths. An anion's charge is Bader's, with its hydrogens'. A face's anions are those down to 1.2 Å under its outer layer of cations.", "space_group_within_0.05_A": "P-1", "its_cut_leaves_two_like_faces": true, "the_crystal": {"coordination": 6.9, "bond_A": 2.132, "bader_charge_e": 2.66, "anions": ["8 O on 3 cations at 2.10 Å, -1.33 e", "8 O on 4 cations at 2.17 Å, -1.34 e"]}, "layers_of_cations_from_the_top": {"coordination": [5.7, 6.9, 6.9, 6.9, 5.7], "bond_A": [2.11, 2.131, 2.132, 2.131, 2.11], "bader_charge_e": [2.64, 2.66, 2.66, 2.66, 2.64]}, "spacings_between_them_A": [2.941, 2.936, 2.936, 2.941], "their_changes_from_the_crystal's_percent": [0.3, 0.1, 0.1, 0.3], "each_face's_anions_and_any_foreign_ones_inside": {"top": ["3 O on 2 cations at 1.98 Å, -1.26 e", "8 O on 3 cations at 2.15 Å, -1.34 e", "4 O on 4 cations at 2.17 Å, -1.34 e"], "bottom": ["3 O on 2 cations at 1.98 Å, -1.26 e", "8 O on 3 cations at 2.15 Å, -1.34 e", "4 O on 4 cations at 2.17 Å, -1.34 e"]}, "cell_A": [[7.254, 0.0, 0.0], [0.246, 12.332, 0.0], [0.0, 0.0, 28.1]], "fractional_positions": {"O": "0.4916 0.0928 0.7508; 0.8771 0.9903 0.7437; 0.6033 0.4960 0.7423; 0.7472 0.2688 0.7408; 0.2131 0.7510 0.7367; 0.2373 0.2889 0.7349; 0.7221 0.7712 0.7328; 0.9943 0.5071 0.7185; 0.2410 0.9508 0.7177; 0.9862 0.1683 0.6892; 0.4760 0.6707 0.6869; 0.9726 0.6957 0.6764; 0.6115 0.9556 0.6760; 0.4759 0.2064 0.6750; 0.3457 0.4611 0.6741; 0.7363 0.3747 0.6646; 0.9820 0.9119 0.6482; 0.0937 0.3258 0.6394; 0.3547 0.8230 0.6387; 0.2387 0.0857 0.6371; 0.7161 0.5822 0.6345; 0.7341 0.1147 0.6298; 0.2171 0.6134 0.6237; 0.7205 0.7795 0.6116; 0.4745 0.3330 0.5949; 0.9755 0.5015 0.5843; 0.4685 0.9951 0.5823; 0.4756 0.5304 0.5739; 0.9657 0.0264 0.5739; 0.8459 0.2872 0.5703; 0.0957 0.7901 0.5695; 0.2207 0.1944 0.5617; 0.4641 0.7479 0.5432; 0.5967 0.1484 0.5347; 0.8354 0.6503 0.5338; 0.7244 0.9127 0.5326; 0.2083 0.4109 0.5295; 0.2208 0.9447 0.5229; 0.7107 0.4396 0.5192; 0.2105 0.6085 0.5083; 0.9656 0.1584 0.4917; 0.4653 0.3273 0.4808; 0.9552 0.8222 0.4771; 0.9678 0.3561 0.4705; 0.4515 0.8542 0.4674; 0.3406 0.1166 0.4662; 0.5793 0.6185 0.4653; 0.7119 0.0190 0.4568; 0.9553 0.5725 0.4383; 0.0803 0.9768 0.4305; 0.3301 0.4798 0.4297; 0.2103 0.7405 0.4261; 0.7005 0.2365 0.4261; 0.7075 0.7718 0.4177; 0.2005 0.2654 0.4157; 0.7015 0.4339 0.4051; 0.4555 0.9874 0.3884; 0.9589 0.1536 0.3763; 0.4419 0.6522 0.3702; 0.4599 0.1847 0.3655; 0.9373 0.6812 0.3629; 0.8214 0.9439 0.3613; 0.0822 0.4412 0.3606; 0.1940 0.8550 0.3518; 0.4396 0.3922 0.3354; 0.8303 0.3058 0.3259; 0.7000 0.5606 0.3250; 0.5645 0.8114 0.3240; 0.2034 0.0713 0.3236; 0.6999 0.0963 0.3131; 0.1897 0.5987 0.3108; 0.9350 0.8161 0.2823; 0.1816 0.2598 0.2815; 0.4539 0.9958 0.2672; 0.9385 0.4780 0.2651; 0.9629 0.0159 0.2633; 0.4287 0.4982 0.2593; 0.5726 0.2710 0.2577; 0.2990 0.7767 0.2563; 0.6844 0.6742 0.2492", "Hf": "0.9901 0.8590 0.7156; 0.5142 0.3563 0.7145; 0.7186 0.1004 0.7115; 0.2727 0.1224 0.7110; 0.9747 0.3359 0.7081; 0.7364 0.6125 0.7080; 0.4538 0.8388 0.7067; 0.2048 0.6095 0.6978; 0.9935 0.1789 0.6124; 0.4895 0.6821 0.6091; 0.7396 0.9454 0.6083; 0.2437 0.4410 0.6052; 0.4633 0.1678 0.6029; 0.9492 0.6719 0.6014; 0.2046 0.9330 0.5992; 0.7086 0.4301 0.5974; 0.4860 0.0061 0.5060; 0.9780 0.5097 0.5050; 0.7345 0.2696 0.5016; 0.2280 0.7721 0.5011; 0.9480 0.9948 0.4989; 0.4416 0.4973 0.4984; 0.1980 0.2572 0.4950; 0.6900 0.7608 0.4940; 0.4674 0.3368 0.4026; 0.9713 0.8339 0.4008; 0.2267 0.0950 0.3986; 0.7127 0.5992 0.3971; 0.9323 0.3260 0.3948; 0.4364 0.8216 0.3917; 0.6865 0.0848 0.3909; 0.1825 0.5881 0.3876; 0.9711 0.1574 0.3022; 0.7221 0.9281 0.2933; 0.4396 0.1544 0.2920; 0.2012 0.4311 0.2919; 0.9033 0.6445 0.2890; 0.4574 0.6666 0.2885; 0.6618 0.4107 0.2855; 0.1858 0.9079 0.2844"}}, "run_times": ["a crystal's r²SCAN+rVV10 relaxation in VASP, with steps from PET-MAD, 2 runs (12 to 24 atoms): 473 to 482 s each on 16 vCPUs (AMD EPYC).", "a search of the faces with the learned potential PET-MAD, 2 runs (120 atoms): 465 to 832 s each on 16 vCPUs (AMD EPYC).", "a film's r²SCAN+rVV10 relaxation in VASP, with steps from PET-MAD, 2 runs (120 atoms): 995 to 1,212 s each on 32 vCPUs (AMD EPYC, Intel Xeon).", "relaxations with the learned potential PET-MAD, 2 runs (120 atoms): 116 to 209 s each on 8 vCPUs (AMD EPYC).", "a film's single points in VASP, in r²SCAN+rVV10, r²SCAN, PBEsol and the LDA, with Bader's charges by critic2 (120 atoms): 1,932 s on 32 vCPUs (AMD EPYC).", "a film's one-shot HSE06 single point in VASP, after one in r²SCAN+rVV10 (120 atoms): 5,178 s on 32 vCPUs (AMD EPYC).", "a crystal's single points in VASP, in r²SCAN+rVV10, r²SCAN, PBEsol and the LDA, with Bader's charges by critic2 (24 atoms): 330 s on 8 vCPUs (AMD EPYC).", "a crystal's one-shot HSE06 single point in VASP, after one in r²SCAN+rVV10, 2 runs (24 atoms): 238 to 517 s each on 16 vCPUs (AMD EPYC, Intel Xeon).", "a crystal's single points in VASP, in r²SCAN+rVV10, r²SCAN, PBEsol and the LDA, with Bader's charges by critic2, 2 runs (12 to 24 atoms): 176 to 325 s each on 16 vCPUs (AMD EPYC).", "a crystal's one-shot HSE06 single point in VASP, after one in r²SCAN+rVV10 (12 atoms): 135 s on 8 vCPUs (AMD EPYC)."]}